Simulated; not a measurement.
{"formula": "K2BeCl4", "space_group": "P2_1/m", "property": "effective masses", "method": {"name": "r²SCAN+rVV10 without spin–orbit coupling or phonons, as the bare bands' conductivity masses, averaged over each edge's carriers at 300 K", "program": "The DFT code and BoltzTraP2 26.3.1", "known_error": "In our tests against HSE06 with spin–orbit coupling, r²SCAN's mean masses were 8% off for the electrons of 12 semiconductors and 13% off for the holes of nine, which were mostly too light."}, "notes": ["A carrier's mass is the harmonic mean over directions.", "The distance to the next band is the least at one k-point, among the states within 0.1 eV of the edge.", "Coordinates of k are in the reciprocal axes of the conventional cell.", "The remaining notes are on the crystal's structure and ground state.", "The gap of a halide in r²SCAN+rVV10 is typically 25 to 35% too narrow, by our tests."], "caution": "Some of these results are doubtful; see the notes after them.", "values": {"electron_mass_mₑ": 0.45, "electron_masses_by_direction_mₑ": {"at 9° from [10−1]": 0.44, "at 20° from the normal to the bc plane": 0.46, "along b": 0.47}, "electron_density_of_states_mass_mₑ": 0.45, "effective_density_of_conduction_states_at_300_K_per_cm3": 7.5e+18, "conduction_bottom_at": "Γ", "distance_to_the_next_conduction_band_eV": 1.37, "hole_mass_mₑ": 1.9, "hole_masses_by_direction_mₑ": {"along b": 0.67, "at 23° from [101]": 36, "at 4° from [10−1]": 43}, "hole_density_of_states_mass_mₑ": 7.9, "effective_density_of_valence_states_at_300_K_per_cm3": 5.5e+20, "valence_top_at": "zone-boundary point k = (0.5, 0, −0.5)", "distance_to_the_next_valence_band_eV": 0.0}, "structure": {"cell": {"a": 6.373, "b": 6.702, "c": 8.732, "beta": 109.7}, "sites": [["K", "2e", 0.1764, 0.25, 0.4077], ["K", "2e", 0.3053, 0.25, 0.9679], ["Be", "2e", 0.6892, 0.25, 0.7787], ["Cl", "2e", 0.847, 0.25, 0.0274], ["Cl", "2e", 0.9078, 0.25, 0.6557], ["Cl", "4f", 0.5092, 0.5072, 0.2803]], "relaxed_in": "r²SCAN+rVV10", "starting_structure": "a calculated one from the Open Quantum Materials Database"}, "ground_state": {"method": "r²SCAN+rVV10", "program": "dft", "energy_above_hull_meV_per_atom": 0, "magnetic_order": "none"}, "notes_on_the_results": {"notes": ["HSE06 puts the valence top near k = (0.4, 0, −0.6), so the holes' masses may differ from these."]}, "run_times": {"this_property": ["r²SCAN+rVV10 single point with band energies, 5 runs (14 atoms, 24 k-points): from 6 s (bands at 50 k-points) to 9 s (bands at 320 k-points) on 16 vCPUs, summing to 41 s.", "r²SCAN+rVV10 single point with band energies, 2 runs (14 atoms, 24 k-points): 11 s (bands at 1 k-point) and 12 s (bands at 5 k-points) on 4 vCPUs (Intel Xeon).", "BoltzTraP2, band interpolation and Boltzmann transport (14 atoms, 9 bands, 554 irreducible k-points): 28 s on 4 vCPUs (AMD EPYC).", "Together these used 14 vCPU-minutes."]}}